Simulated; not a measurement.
{"formula": "NiIrVS4", "space_group": "Imma", "property": "magnetic ground state among collinear orders", "method": {"name": "r²SCAN", "program": "dft", "known_error": "On metals of V to Ni other than oxides and halides in our tests, it told rightly whether a magnet has a net moment or is an antiferromagnet in 82 of 96, made strong magnets' net moments 14% too large on average, and gave moments to 13 of 22 that have no magnetic order. Its competing phases and elements may have used any of our builds. Put on one zero, their energies agreed within 0.13 meV per atom in nine of ten, but about one magnetic run in fifty ended in another state."}, "notes": ["The moments are spins alone, and a site's is that within a sphere whose radius is about 0.4 of its atom's shortest bond.", "A label such as S1 counts that element's sites, in the structure's order.", "The values with spin–orbit coupling rest on a further run, with no atom moved and the spins started along c. All the others leave it out.", "The polarisation is averaged over about 0.1 eV.", "Moments that are too large can reverse the polarisation's sign, as they do in iron.", "In our tests r²SCAN made most magnetic metals' net moments too large, a few by over half. A weak moment can be several times too large, and even a large one may not be real.", "Without a U, r²SCAN can turn an insulating sulfide or selenide with moments into a metal, as r²SCAN did GaV₄S₈ in our tests, though most such metals had no gap in HSE06 either."], "caution": "Some of these results are doubtful; see the notes after them.", "values": {"magnetic_order": "ferrimagnetic", "kind_of_order_is_decided_in_this_method": true, "net_moment_μB_per_formula_unit": 0.34, "magnetisation_T": 0.034, "site_moments_μB": {"Ni": -0.97, "V": 1.57, "S1": -0.09, "S2": -0.09}, "spin_polarisation_at_fermi_level_percent": 28, "with_spin_orbit": {"sizes_of_spin_moments_μB": {"Ni": 0.97, "V": 1.57}, "net_spin_moment_μB_per_formula_unit": 0.36}, "without_it_on_the_same_k_points": {"sizes_of_spin_moments_μB": {"Ni": 0.98, "V": 1.56}, "net_spin_moment_μB_per_formula_unit": 0.31}, "list_of_orders": [{"order": "the ground state's order (spins opposed in none of the V–V pairs at 3.35 Å, none of the Ni–Ni pairs at 4.01 Å and all of the Ni–V pairs at 4.08 Å)", "energy_meV_per_magnetic_atom": 0}, {"order": "spins opposed in none of the V–V pairs at 3.35 Å, all of the Ni–Ni pairs at 4.01 Å and half of the Ni–V pairs at 4.08 Å", "energy_meV_per_magnetic_atom": 11.9}, {"order": "spins opposed in none of the V–V pairs at 3.35 Å, all of the Ni–Ni pairs at 4.01 Å and all of the Ni–V pairs at 4.08 Å", "energy_meV_per_magnetic_atom": 29}, {"order": "spins opposed in all of the V–V pairs at 3.35 Å, all of the Ni–Ni pairs at 4.01 Å and half of the Ni–V pairs at 4.08 Å", "energy_meV_per_magnetic_atom": 36}]}, "structure": {"cell": {"a": 6.699, "b": 7.196, "c": 9.661}, "sites": [["Ni", "4e", 0, 0.25, 0.6355], ["Ir", "4a", 0, 0, 0], ["V", "4c", 0.25, 0.25, 0.25], ["S", "8h", 0, 0.0129, 0.2466], ["S", "8i", 0.2343, 0.25, 0.0002]], "relaxed_in": "r²SCAN", "starting_structure": "a calculated one from the Alexandria database"}, "ground_state": {"method": "r²SCAN", "program": "dft", "energy_above_hull_meV_per_atom": 30}, "notes_on_the_results": {"notes": ["By their coarse meshes of k-points, the list's energies can be several meV off.", "Spins are parallel out to 4.01 Å, and opposed in all of the Ni–V pairs at 4.08 Å and in all at 4.12 Å.", "This is the lowest state found from 15 collinear starts. The list's distances and energies, per Ni or V atom, are from rougher runs with fewer k-points, on the structure relaxed from parallel spins. Some spins of a parallel start turned over by themselves, so there is no relaxed parallel state to compare with. The list leaves out further states, from +39 up."]}}